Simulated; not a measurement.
{"formula": "ZrCoSiH", "space_group": "P4/nmm", "property": "band gap", "method": {"name": "HSE06, without phonons or spin–orbit coupling", "program": "dft", "known_error": "In our tests HSE06 closed several narrow gaps, of up to 0.3 eV, and an optical one of 0.75 eV. A zero can also be false where the real crystal has a lower symmetry."}, "values": {"band_gap_eV": 0.0}, "structure": {"origin_choice": 2, "cell": {"a": 3.708, "c": 6.676}, "sites": [["Zr", "2c", 0.25, 0.25, 0.341], ["Co", "2a", 0.75, 0.25, 0], ["Si", "2c", 0.25, 0.25, 0.8116], ["H", "2b", 0.75, 0.25, 0.5]], "relaxed_in": "r²SCAN", "starting_structure": "a calculated one from the Alexandria database"}, "ground_state": {"method": "r²SCAN", "program": "dft", "energy_above_hull_meV_per_atom": 0, "band_gap_eV": 0.0, "magnetic_order": "none"}, "run_times": {"this_property": ["HSE06 single point with band energies (8 atoms, 216 k-points, bands at 9 k-points): 18 s on 16 vCPUs (Intel Xeon).", "HSE06 single point (8 atoms, 216 k-points): 22 s on 16 vCPUs (Intel Xeon Platinum 8488C).", "Together these used 11 vCPU-minutes."]}}